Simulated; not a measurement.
{"formula": "LuTaO4", "space_group": "I4_1/a", "property": "point defect", "of": {"defect": "Ti on Ta's site"}, "method": {"name": "HSE06 supercell at one k-point, with the atoms held where r²SCAN left them after a search in PBEsol, and corrected for its size", "program": "VASP 6.6.1, with our DFT code for the band gap and the permittivities, and pydefect 0.10.1 for the correction"}, "notes": ["Charges from +3 to −2 were calculated, in a supercell of 60 atoms whose images lie 9.7 Å apart. There, at one mean-value k-point, away from Γ, VASP relaxed 17 defect structures with PBEsol, and then, with r²SCAN, the best at each charge that the defect held. A relaxation stops, often at its first step in the second functional, once it is predicted to gain under 4 meV more in the first or 8 meV in the second, and that gain is counted. One that runs out of steps may have up to 50 meV left. The size correction (after Kumagai and Oba) uses a static permittivity of 16 to 25 by axis.", "Where Ti has a partly filled d or f shell, its levels are less sure, since its structures and spins come from semilocal functionals, and a hybrid too can misplace such a shell.", "This Ti has no valence electron left to give once the defect's charge is −1, so at +1 the further holes are on the host's atoms. Only the nearest neighbours are listed, so longer bonds may be left out.", "The remaining notes are on the crystal's structure and ground state.", "In a wide-gap oxide of Ti, V, Nb, Ta, Mo or W, the gap in r²SCAN is typically 0 to 15% below the measured edge of absorption, by our tests."], "caution": "Some of these results are doubtful; see the notes after them.", "values": {"host_band_gap_eV": 6.01, "stable_charges": [1, -1, -2], "transition_levels": [{"charges": "+1/-1", "above_valence_band_eV": 1.12, "below_conduction_band_eV": 4.89}, {"charges": "-1/-2", "above_valence_band_eV": 4.68, "below_conduction_band_eV": 1.33}]}, "structure": {"origin_choice": 2, "cell": {"a": 5.134, "c": 10.794}, "sites": [["Lu", "4a", 0, 0.25, 0.125], ["Ta", "4b", 0, 0.25, 0.625], ["O", "16f", 0.1848, 0.0007, 0.2834]], "relaxed_in": "r²SCAN", "starting_structure": "a guess, made by putting other elements into another crystal's structure, and relaxing or resizing it with learned potentials"}, "ground_state": {"method": "r²SCAN", "program": "our DFT code", "energy_above_hull_meV_per_atom": 14, "magnetic_order": "none"}, "notes_on_the_results": {"notes": ["VASP then ran HSE06 on five of the defect's structures and on the perfect cell, with the atoms held. Those are the states that were stable in r²SCAN or might become so, with any other spin that lay lowest in PBEsol but that neither of the two could hold, and the hybrid hasn't tested any other charge. The valence-band top is the perfect cell's highest level, moved by r²SCAN's step from its k-point to the true top, and the gap of 6.0 eV is HSE06's by our DFT code. These values leave out spin–orbit coupling, which narrows the ground state's gap by 0.05 eV.", "As the Fermi level rises through the gap, the defect's charge goes from +1 to −1, then −2. (+1/−1) lies 1.12 eV above the valence-band top and 4.89 eV below the conduction-band bottom. It takes more than one electron at once (negative U), and there the charge 0 lies 0.34 eV higher. (−1/−2) lies 4.68 eV above the valence-band top and 1.33 eV below the conduction-band bottom.", "Counting from the valence-band top, the study from r²SCAN's energies, in the same gap, has (+1/−1) at 0.99 eV; (−1/−2) at 5.08 eV.", "At a charge of −1, it has 4 O at 1.86 Å, where Ta had 4 O at 1.88 Å. At a charge of −2, with one unpaired electron and 98% of the atoms' spin on one Ti, it has 4 O at 1.98 Å, where Ta had 4 O at 1.88 Å. At a charge of +1, it has 5 O at 1.81 to 2.13 Å, where Ta had 4 O at 1.88 Å, and lies 0.5 Å off the site, and one O atom has moved 1.1 Å off its site, and two O have formed a bond of 1.50 Å.", "At a charge of +1, HSE06 leaves a force of 1.3 eV/Å, net of any in the perfect cell, on an atom, so that state might gain up to some tenths of an eV by relaxing.", "In the study in r²SCAN, the last electron at a charge of −2 is bound hardly more deeply, if at all, than one that traps itself in the perfect crystal, which gains 0.82 eV with its self-interaction avoided. So it may belong or pass to the host, and that charge may not be stable. In such a compound of Ta, HSE06's gap may be too wide as well as too narrow, and the levels' depths err with it.", "The remaining notes are on the crystal's structure and ground state.", "The crystal lies 14 meV per atom above another structure of this formula, one from the Materials Project in space group P2/c."], "on_the_method": {"known_error": "Only two deep acceptors' levels were checked, which were 0.06 and 0.13 eV deeper than measured."}}, "run_times": {"this_property": ["Our DFT code, r²SCAN single point (12 atoms, 75 k-points): 9 s on 4 vCPUs (Intel Xeon).", "Our DFT code, HSE06 single point with band energies (12 atoms, 32 k-points, bands at 2 k-points): 15 s on 16 vCPUs (AMD EPYC).", "Our DFT code, r²SCAN single point with band energies (12 atoms, 128 k-points, bands at 4 k-points): 12 s on 4 vCPUs (Intel Xeon).", "Our DFT code, r²SCAN DFPT Γ-point phonons, permittivity and Born charges with their ground state (12 atoms, 75 k-points, further k-points of its own for the field's response): 17 s on 16 vCPUs (AMD EPYC).", "pydefect, finite-size charge corrections, 29 runs: 1 to 3 s each on 4 vCPUs, summing to 69 s.", "Its runs, timed or not, include those on the perfect crystal, and the semilocal search for the defect's structures."]}}